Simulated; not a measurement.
{"formula": "Ba2GaSn2", "space_group": "C2/m", "property": "optical response and colour of a metal", "method": {"name": "r²SCAN", "program": "dft", "known_error": "In our tests on 21 metals, its reflectance near 633 nm missed the measured one by 4 percentage points in the median, but by 19 to 28 in copper, TiN and AuAl₂, and in an earlier test by 38 in VN."}, "notes": ["The spectrum is that of independent particles, without local fields or spin–orbit coupling. The free electrons' damping isn't calculated, but taken as 0.1 eV. The transitions between bands are smeared by 0.1 eV, and their lifetimes, which would smooth peaks and dips, are left out.", "A reflectance is a flat surface's at normal incidence, and the colour is that of its mirror reflection in daylight. They and ε are means over polarisations. The film is free-standing and has that mean ε, and the sunlight is AM1.5G. The sphere is far smaller than the wavelength, and a value for a range is a mean over photon energy.", "The lowest plasmon is taken as the first energy at which ε₁ rises through zero with an ε₂ under 2, or under 5 if that zero is sharp. The strongest peak of energy loss can lie far higher. Over 8 eV ε₁ often grazes zero, so the plasmon can be many eV wide, and another zero could have counted. Its energy hasn't been tested against measurement."], "values": {"unscreened_plasma_energy_of_free_electrons_eV": 1.56, "least_unscreened_plasma_energy_over_polarisations_eV": 1.15, "polarisation_of_plasmon_and_onset": "in the direction in which the crystal conducts best", "lowest_plasmon_eV": 10.47, "interband_onset_eV": null, "reflectance_percent": {"450 nm": 52, "550 nm": 50, "633 nm": 49, "650 nm": 48}, "permittivity_at_633_nm": {"ε1": 10, "ε2": 19}, "interband_ε2": {"0.5 eV": 32, "0.75 eV": 16, "1 eV": 15, "1.25 eV": 15, "1.5 eV": 16, "2 eV": 20, "3 eV": 16, "5 eV": 5.3}, "colour_CIELAB": {"L*": 76, "a*": 0, "b*": -1, "C*": 1}, "sunlight_absorbed_by_an_opaque_piece_percent": 52, "daylight_through_a_10_nm_film_percent": 22, "width_of_hyperbolic_range_eV": 0.0, "absorption_of_a_small_sphere_in_water_um2_per_um3": {"400 to 700 nm": 12, "700 to 1350 nm": 4.3}, "mean_interband_ε2_from_800_to_2500_nm": 17}, "structure": {"cell": {"a": 12.956, "b": 4.971, "c": 11.916, "beta": 117.79}, "sites": [["Ba", "4i", 0.0001, 0, 0.1603], ["Ba", "4i", 0.1824, 0, 0.6106], ["Ga", "4i", 0.3045, 0, 0.156], ["Sn", "4i", 0.3221, 0, 0.9298], ["Sn", "4i", 0.4784, 0, 0.6153]], "relaxed_in": "r²SCAN", "starting_structure": "a calculated one from the Alexandria database"}, "ground_state": {"method": "r²SCAN", "program": "dft", "energy_above_hull_meV_per_atom": 57, "magnetic_order": "none"}, "notes_on_the_results": {"notes": ["The free electrons' plasma energy is 1.56 eV (2.0 along b, 1.4 perpendicular to the ab plane and 1.1 along a). The plasmon is given for light polarised in the direction in which the crystal conducts best. That polarisation's ε₁ first rises through zero at 0.86 eV, but with an ε₂ of 17 that is too damped to count as a plasmon. The lowest zero that is sharp, or has little loss, is the plasmon at 10.47 eV.", "Up to 8 eV, the mean ε₂ of the transitions between bands has a local peak of 21 at 2.1 eV. For light polarised in the direction in which the crystal conducts best, the ε₂ of the transitions between bands is already over 1 at 0.3 eV, the lowest energy that is looked at, so no onset is given. A clear window, in which it stays under 1 just above the plasmon, is looked for only where the plasmon lies under 5 eV.", "At 633 nm, depending on the polarisation, the reflectance runs from 44 to 52%, a contrast of 8 points.", "The absorption of a small sphere of it in water has no strong, clear peak between 0.5 and 5 eV, but rises to 103 μm² per μm³ by 5 eV. The sphere's plasmon needs ε₁ near −3.5 and a small ε₂.", "From 2.41 eV to 3.18 eV, ε₁ is negative for one polarisation and positive for another, and that is the widest of several such stretches. But to count as hyperbolic it has to be larger in size than ε₂ in both, and no such range is 0.05 eV wide. Within that stretch it comes nearest at 2.90 eV, where ε is −3.2 + 16i along b and 3.6 + 17i at 10° from a."]}, "run_times": {"this_property": ["r²SCAN single point with independent-particle optics (10 atoms, 200 k-points, 100-point k-mesh for the optics, 173 bands, k·p interpolation between the k-points): 63 s on 16 vCPUs (AMD EPYC)."]}}